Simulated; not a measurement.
{"formula": "NiPd4Al", "space_group": "Cmmm", "property": "relaxed structure and formation energy", "method": {"name": "r²SCAN", "program": "dft", "known_error": "On magnetic metals in our tests, it missed measured formation enthalpies by 0.08 eV per atom and volumes by 2% on average. Its competing phases and elements may have used one too. Put on one zero, their energies agreed within 0.13 meV per atom in nine of ten, but about one magnetic run in fifty ended in another state."}, "notes": ["A learned potential took the relaxation's first steps, and DFT finished it. No distortion of lower symmetry was looked for, except any that an order of spins or orbitals brings, so the crystal may be unstable against one.", "The hull is built from a list of measured and predicted phases of these elements, in the same method. Most of those were relaxed by a learned potential and then loosely by DFT, which in a few left the potential's cell as it was.", "In our tests the cohesive energies of 22 transition metals missed by 0.4 eV per atom on average, and a compound carries its elements' errors in proportion.", "The states at the Fermi level are averaged over about 0.1 eV.", "A label such as Pd1 counts that element's sites, in the structure's order.", "The formation energy is relative to ferromagnetic fcc Ni, fcc Pd (ferromagnetic in r²SCAN, unlike the real metal; the moments lower that metal by about 10 meV per Pd atom) and fcc Al.", "Our list of phases has no other structure of this formula, so none was compared.", "r²SCAN can give a metal moments that are too large, or that the real one lacks, and can choose the wrong order."], "structure": {"cell": {"a": 3.989, "b": 10.472, "c": 3.994}, "sites": [["Ni", "2a", 0, 0, 0], ["Pd", "4i", 0, 0.3456, 0], ["Pd", "4j", 0, 0.1541, 0.5], ["Al", "2c", 0.5, 0, 0.5]], "relaxed_in": "r²SCAN", "before_relaxation": {"source": "a calculated one from the Alexandria database", "space_group": "Cmmm", "cell": {"a": 4.041, "b": 10.529, "c": 4.051}, "sites": [["Ni", "2a", 0, 0, 0], ["Pd", "4i", 0, 0.3454, 0], ["Pd", "4j", 0, 0.154, 0.5], ["Al", "2c", 0.5, 0, 0.5]]}}, "values": {"formation_energy_eV_per_atom": -0.443, "energy_above_hull_meV_per_atom": 6, "cohesive_energy_eV_per_atom": 4.55, "band_gap_eV": 0.0, "states_at_fermi_level_per_eV_per_atom": 0.51, "unenhanced_sommerfeld_coefficient_mJ_per_K2_per_mol_of_atoms": 1.2, "density_g_per_cm3": 10.18, "volume_Å3_per_atom": 13.9, "magnetic_order": "antiferromagnetic", "kind_of_order_is_decided_in_this_method": true, "net_moment_μB_per_formula_unit": 0.0, "dimensions_of_bonding": 3, "is_polar": false, "nearest_neighbours_Å": {"Ni–Pd": 2.57, "Pd–Al": 2.57}, "neighbours": {"Ni": "8 Pd at 2.57 Å and 4 Al at 2.82 Å [cuboctahedron]", "Pd1": "2 Ni at 2.57 Å, 2 Al at 2.57 Å and 8 Pd (4 at 2.82 and 4 at 2.83 Å)", "Pd2": "2 Al at 2.57 Å, 2 Ni at 2.57 Å and 8 Pd (4 at 2.82 and 4 at 2.83 Å)", "Al": "8 Pd at 2.57 Å and 4 Ni at 2.82 Å [cuboctahedron]"}, "shortest_distances_of_other_pairs_Å": {"Ni–Ni": 3.99, "Al–Al": 3.99}, "lowest_mixture_of_other_formulas": [{"formula": "Pd5Al", "space_group": "Pnma", "share_of_atoms": 0.583, "formation_energy_eV_per_atom": -0.463, "structure_is_from": "the Materials Project"}, {"formula": "Pd13Al5", "space_group": "C2/m", "share_of_atoms": 0.25, "formation_energy_eV_per_atom": -0.714, "structure_is_by_analogy": true}, {"formula": "Ni", "share_of_atoms": 0.167}], "energy_above_that_mixture_meV_per_atom": 6}, "notes_on_the_results": {"notes": ["The relaxed crystal is itself among the listed phases, one from Alexandria."]}, "run_times": {"relaxation_and_ground_state": ["The learned potential PET-OMat, first guess at the structure, which DFT may not use (6 atoms): 14 s on 4 vCPUs (AMD EPYC).", "r²SCAN single point, 8 runs: from 7 s (6 atoms, 120 k-points, spin-polarised) to 45 s (12 atoms, 288 k-points, spin-polarised, light settings) on 4 vCPUs, summing to 3.0 min.", "r²SCAN single point, 7 runs (spin-polarised): from 12 s (12 atoms, 256 k-points, light settings) to 37 s (24 atoms, 144 k-points, light settings) on 16 vCPUs (AMD EPYC), summing to 2.6 min.", "r²SCAN relaxation, 2 runs (spin-polarised, 5 steps): 47 s (6 atoms, 480 k-points) and 58 s (12 atoms, 560 k-points) on 4 vCPUs (Intel Xeon).", "r²SCAN single point with band energies (12 atoms, 560 k-points, bands at 261 k-points, spin-polarised): 68 s on 4 vCPUs (Intel Xeon 6975P-C).", "Together these used 66 vCPU-minutes."]}}